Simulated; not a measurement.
{"formula": "Ca2TiO4", "space_group": "I4/mmm", "property": "infrared spectrum", "method": {"name": "r²SCAN, from the harmonic vibrations at Γ and the Born charges", "program": "dft", "known_error": "In our tests of r²SCAN on 200 measured infrared and Raman lines of 41 crystals, half of the frequencies were within 1.6% and nine in ten within 7%, soft ones worst, but no intensity was compared with a measurement."}, "notes": ["By symmetry, the optical modes are 2A1g + 2Eg, seen in Raman spectra alone; 3A2u + 4Eu, seen in infrared spectra alone; and B2u, seen in neither.", "Only a few kinds of bond are examined in naming a mode's motion, so it may also stretch others.", "The lines are at their harmonic, transverse frequencies. Stability away from Γ wasn't calculated. Intensities are areas, averaged over directions and for a mole of the formula as it's written. A relative one has the largest as 100, and is null where symmetry forbids the line. Brackets give the direction of the field that is absorbed. Only the main shares of the kinetic energy are given.", "The remaining notes are on the crystal's structure and ground state.", "The gap in r²SCAN is typically 20 to 30% too narrow, by our tests."], "caution": "Some of these results are doubtful; see the notes after them.", "values": {"infrared_active_lines": 7, "strongest_line_cm-1": 45, "its_intensity_km_per_mol": 2831, "total_intensity_km_per_mol": 10609, "highest_polar_longitudinal_frequency_cm-1": 824, "lines": [{"frequency_cm-1": 45, "symmetry": "Eu (⊥ c)", "relative_intensity": 100, "raman_active": false, "kinetic_energy": "O 65%, Ca 35%"}, {"frequency_cm-1": 109, "symmetry": "Eg", "relative_intensity": null, "raman_active": true, "kinetic_energy": "Ca 89%"}, {"frequency_cm-1": 194, "symmetry": "Eu (⊥ c)", "relative_intensity": 20, "raman_active": false, "kinetic_energy": "O 93%"}, {"frequency_cm-1": 232, "symmetry": "Eu (⊥ c)", "relative_intensity": 61, "raman_active": false, "kinetic_energy": "Ti 73%, Ca 16%"}, {"frequency_cm-1": 252, "symmetry": "A2u (∥ c)", "relative_intensity": 21, "raman_active": false, "kinetic_energy": "Ca 53%, O 37%"}, {"frequency_cm-1": 272, "symmetry": "B2u", "relative_intensity": null, "raman_active": false, "kinetic_energy": "O 100%"}, {"frequency_cm-1": 281, "symmetry": "Eg", "relative_intensity": null, "raman_active": true, "kinetic_energy": "O 89%"}, {"frequency_cm-1": 313, "symmetry": "A1g", "relative_intensity": null, "raman_active": true, "kinetic_energy": "Ca 100%"}, {"frequency_cm-1": 348, "symmetry": "A2u (∥ c)", "relative_intensity": 70, "raman_active": false, "kinetic_energy": "Ti 63%, O 36%", "motion": "stretches Ti–O"}, {"frequency_cm-1": 527, "symmetry": "A2u (∥ c)", "relative_intensity": 19, "raman_active": false, "kinetic_energy": "O 94%"}, {"frequency_cm-1": 623, "symmetry": "Eu (⊥ c)", "relative_intensity": 84, "raman_active": false, "kinetic_energy": "O 98%", "motion": "stretches Ti–O"}, {"frequency_cm-1": 623, "symmetry": "A1g", "relative_intensity": null, "raman_active": true, "kinetic_energy": "O 100%", "motion": "stretches Ti–O"}]}, "structure": {"cell": {"a": 3.817, "c": 11.887}, "sites": [["Ca", "4e", 0, 0, 0.3538], ["Ti", "2a", 0, 0, 0], ["O", "4c", 0, 0.5, 0], ["O", "4e", 0, 0, 0.1657]], "relaxed_in": "r²SCAN", "starting_structure": "a calculated one from the Materials Project"}, "ground_state": {"method": "r²SCAN", "program": "dft", "energy_above_hull_meV_per_atom": 43, "magnetic_order": "none"}, "notes_on_the_results": {"notes": ["The second strongest line, at 623 cm⁻¹, is 84% as strong as the strongest, so a small error could make them change places.", "The Born charges, as means over directions and each element's atoms, are 2.45 for Ca, 6.37 for Ti and −2.82 for O. A line's dipole needn't follow from the mean Born charges, since their principal values run from −5.47 to −1.59 for O.", "The polar mode at 45 cm⁻¹ is so soft that a small error in the forces would move it far.", "The remaining notes are on the crystal's structure and ground state.", "The crystal lies 43 meV per atom above another structure of this formula, one built by analogy with a form of Ca₂GeO₄, in space group Pnma."]}, "run_times": {"this_property": ["r²SCAN DFPT Γ-point phonons, permittivity and Born charges with their ground state (7 atoms, 200 k-points, further k-points of its own for the field's response): 13 s on 16 vCPUs (AMD EPYC)."]}}